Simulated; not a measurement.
{"formula": "CdSe0.375Te0.625", "space_group": "P6_3mc", "property": "random alloy", "of": {"alloy": "CdSe1-xTex", "x": 0.625}, "method": {"name": "r²SCAN+rVV10 on a special quasirandom cell of 80 atoms, at 0 K and without the entropy of mixing; the gap is HSE06's without spin–orbit coupling, self-consistent on one k-point, plus what a dense mesh adds in the end members, and with degenerate band edges averaged", "program": "The DFT code, and icet 4.0 for the arrangement", "known_error": "In our tests on 14 alloys of tetrahedral semiconductors, the gap (with spin–orbit coupling, where that was calculated) was on average 0.2 eV narrower than the measured one (mostly at low temperature); outside the nitrides the bowing was on average 0.1 eV off, and usually too small; and six alloys' interaction parameters lay on average 0.03 eV from those fitted to phase diagrams, usually above."}, "notes": ["The distances are means over each shared site's 4 nearest atoms.", "The formation energy is relative to hcp Cd, trigonal Te and trigonal Se.", "Our list of phases has no other structure of this formula, so none was compared."], "values": {"band_gap_eV": 1.45, "band_gap_with_spin_orbit_eV": 1.23, "gap_type": "direct", "valence_top_at": "Γ", "conduction_bottom_at": "Γ", "bowing_at_this_x_eV": 0.65, "end_members_gaps_in_this_structure_eV": {"CdSe": 1.58, "CdTe": 1.61}, "mixing_energy_meV_per_atom": 10.1, "interaction_parameter_eV_per_shared_site": 0.086, "formation_energy_eV_per_atom": -0.584, "density_g_per_cm3": 5.73, "volume_Å3_per_atom": 32.16, "volume_above_vegards_law_percent": -0.2, "mean_nearest_neighbour_distances_Å": {"Cd–Se": 2.67, "Cd–Te": 2.81}}, "structure": {"cell": {"a": 4.491, "c": 7.363}, "sites": [["Cd", "2b", "1/3", "2/3", 0], [{"Se": 0.375, "Te": 0.625}, "2b", "1/3", "2/3", 0.3745]], "relaxed_in": "r²SCAN+rVV10", "starting_structure": "one between the relaxed CdSe and CdTe, both begun in the structure of CdSe, which is a measured one from the Crystallography Open Database"}, "ground_state": {"method": "r²SCAN+rVV10", "program": "dft", "energy_above_hull_meV_per_atom": 12}, "notes_on_the_results": {"notes": ["The gap with spin–orbit coupling is HSE06's, less the 0.22 eV that the coupling takes from r²SCAN+rVV10's gap in this cell.", "The structure is the supercell's average, in CdSe's symmetry, and the atoms lie up to 0.24 Å from its sites. A learned potential took the relaxation's first steps, and DFT finished it."]}, "run_times": {"this_property": ["r²SCAN+rVV10 single point, 6 runs (4 atoms): from 5 s (320 k-points) to 16 s (108 k-points, spin-polarised) on 4 vCPUs, summing to 57 s.", "r²SCAN+rVV10 relaxation, 2 runs (4 atoms): 16 s (108 k-points, 4 steps) and 21 s (75 k-points, 7 steps) on 4 vCPUs.", "r²SCAN+rVV10 relaxation (80 atoms, 2×2×2 k-mesh, 4 steps): 15 min on 16 vCPUs (AMD EPYC).", "r²SCAN+rVV10 single point with band energies, 6 runs (4 atoms): from 3 s (75 k-points, bands at 3 k-points) to 8 s (108 k-points, bands at 64 k-points) on 4 vCPUs, summing to 35 s.", "r²SCAN+rVV10 single point with band energies (80 atoms, 1 k-point, bands at 1 k-point): 3.4 min on 16 vCPUs (AMD EPYC).", "The learned potential PET-MAD, first guess at the structure, which DFT may not use (4 atoms): 13 s on 4 vCPUs (Intel Xeon).", "The learned potential PET-MAD, relaxations of the shaken end members, with the choice of their supercell (80 atoms): 26 s on 4 vCPUs (Intel Xeon).", "HSE06 single point with band energies, 4 runs (4 atoms, bands at 1 k-point): from 17 s to 44 s (both of those: 20 k-points) on 16 vCPUs, summing to 1.9 min.", "icet and the learned potential PET-MAD, search for a special quasirandom structure, and its relaxation to start DFT from (80 atoms): 46 s on 4 vCPUs (AMD EPYC).", "r²SCAN+rVV10+SOC single point with band energies, 2 runs (4 atoms, 20 k-points, bands at 1 k-point): 15 to 19 s each on 4 vCPUs (AMD EPYC).", "r²SCAN+rVV10+SOC single point with band energies (80 atoms, 1 k-point, bands at 1 k-point): 33 min on 32 vCPUs (AMD EPYC).", "HSE06 single point with unfolded bands (80 atoms, 1 k-point, bands at 1 k-point): 30 min on 32 vCPUs (AMD EPYC).", "Together these used 39 vCPU-hours.", "Its runs, timed or not, include those on its pure end members."]}}